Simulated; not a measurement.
{"formula": "GeIrSe", "space_group": "P2_1", "property": "point defect", "of": {"defect": "Se vacancy", "site": ["Se", "2a", 0.1539, 0.7529, 0.6243]}, "method": {"name": "HSE06 supercell at one k-point, with the atoms held where r²SCAN left them after a search in PBEsol, and corrected for its size", "program": "VASP 6.6.1, with our DFT code for the band gap and the permittivities, and pydefect 0.10.1 for the correction", "known_error": "Seven anion vacancies' levels were 0.5 eV from measured ones on average."}, "notes": ["This method has missed carriers that trap themselves on low-spin Co in its oxides, so it may miss one on Ir here, and a level near a band edge may in truth be deeper.", "The remaining notes are on the crystal's structure and ground state.", "With spin–orbit coupling a gap in r²SCAN is usually too narrow, so it needn't be nearer the real one than the gap without."], "caution": "Some of these results are doubtful; see the notes after them.", "values": {"host_band_gap_eV": 1.35, "stable_charges": [0, -1], "further_charges_may_be_stable": true, "transition_levels": [{"charges": "0/-1", "above_valence_band_eV": 0.92, "below_conduction_band_eV": 0.44}]}, "structure": {"cell": {"a": 6.167, "b": 6.13, "c": 6.267, "beta": 113.92}, "sites": [["Ge", "2a", 0.1481, 0, 0.1285], ["Ge", "2a", 0.345, 0.494, 0.4279], ["Ir", "2a", 0.2708, 0.139, 0.5432], ["Ir", "2a", 0.2771, 0.64, 0.0442], ["Se", "2a", 0.1539, 0.7529, 0.6243], ["Se", "2a", 0.3368, 0.2591, 0.9382]], "relaxed_in": "r²SCAN", "starting_structure": "a calculated one from the Alexandria database"}, "ground_state": {"method": "r²SCAN", "program": "our DFT code", "energy_above_hull_meV_per_atom": 43, "magnetic_order": "none"}, "notes_on_the_results": {"notes": ["Charges from +2 to −4 were calculated, in a supercell of 72 atoms whose images lie 11.5 Å apart. There, at one mean-value k-point, away from Γ, VASP relaxed 22 defect structures with PBEsol, and then, with r²SCAN, the best at each charge that the defect held. A relaxation stops, often at its first step in the second functional, once it is predicted to gain under 4 meV more in the first or 8 meV in the second, and that gain is counted. One that runs out of steps may have up to 50 meV left. The size correction (after Kumagai and Oba) uses a static permittivity of 24 to 25 by axis. Of two sites it is on the one that is lowest at a charge of 0, by 0.08 eV in PBEsol. Its other charges were started only there, and on another site its levels may differ.", "VASP then ran HSE06 on four of the defect's structures and on the perfect cell, with the atoms held. Those are the states that were stable in r²SCAN or might become so, and the hybrid hasn't tested any other charge. The valence-band top is the perfect cell's highest level, moved by r²SCAN's step from its k-point to the true top, and the gap of 1.4 eV is HSE06's by our DFT code. These values leave out spin–orbit coupling, which narrows the ground state's gap by 0.14 eV.", "As the Fermi level rises through the gap, the defect's charge seems to go from 0 to −1. (0/−1) lies 0.92 eV above the valence-band top and 0.44 eV below the conduction-band bottom. No positive state was found to be stable in the gap.", "Counting from the valence-band top, the study from r²SCAN's energies, in the same gap, has (0/−1) at 1.07 eV; (−1/−2) at 1.11 eV.", "At a charge of 0, its 3 nearest Ir (at first 2.49 to 2.58 Å away) move about 0.05 Å outwards, and its nearest Ge (at first 2.57 Å away) moves about 0.2 Å outwards. At a charge of −1, with one unpaired electron and 59% of the atoms' spin on two Ir, its 3 nearest Ir (at first 2.49 to 2.58 Å away) move about 0.05 Å outwards, and its nearest Ge (at first 2.57 Å away) moves about 0.2 Å outwards.", "The study in r²SCAN has these doubts, which the hybrid hasn't tested. A separate search, for the crystal's doping limits, found this defect lower, with a formation energy at the valence-band top of 1.89 eV at a charge of +2 and 1.77 eV at +1, though perhaps on another site. So a stable charge or a level may be missing or wrong here.", "The remaining notes are on the crystal's structure and ground state.", "The crystal lies 43 meV per atom above another structure of this formula, one built by analogy with a form of IrGeAs, in space group P2_1/c.", "At its size, the gap in r²SCAN is typically 20 to 40% too narrow, by our tests, and can be under half the real one."]}, "run_times": {"this_property": ["Our DFT code, r²SCAN single point (12 atoms, 48 k-points): 11 s on 4 vCPUs (AMD EPYC).", "Our DFT code, HSE06 single point with band energies (12 atoms, 72 k-points, bands at 7 k-points): 3.8 min on 16 vCPUs (AMD EPYC).", "Our DFT code, r²SCAN single point with band energies (12 atoms, 96 k-points, bands at 4 k-points): 20 s on 4 vCPUs (AMD EPYC).", "Our DFT code, r²SCAN DFPT Γ-point phonons, permittivity and Born charges with their ground state (12 atoms, 5×5×5 k-mesh, further k-points of its own for the field's response): 2.1 min on 16 vCPUs (AMD EPYC).", "pydefect, finite-size charge corrections, 25 runs: 2 to 3 s each on 4 vCPUs, summing to 67 s.", "Its runs, timed or not, include those on the perfect crystal, and the semilocal search for the defect's structures."]}}